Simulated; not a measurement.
{"formula": "BaAl4O7", "space_group": "Pmn2_1", "property": "point defect", "of": {"defect": "interstitial Ba"}, "method": {"name": "r²SCAN supercell at one k-point, searched from several starting structures in PBEsol, relaxed in VASP, given its energies by single points in our DFT code, corrected for its size, and set against HSE06's band edges", "program": "VASP 6.6.1 for the supercells' structures, with our DFT code for their energies, our DFT code for the band edges and the permittivity, and pydefect 0.10.1 for the correction", "known_error": "This sort of defect wasn't checked systematically, but donors' levels deeper than 0.1 eV were 0.4 eV from measured ones on average, and anion vacancies' 0.6 eV; formation energies were 0.5 eV off for Schottky and Frenkel pairs, nearly all in halides, and a like calculation of neutral oxygen vacancies was 0.8 eV off. All those tests but the oxygen vacancies' had VASP's energies for the supercells, and not our DFT code's. The cells weren't relaxed again in our DFT code, which would usually change the energies only slightly. A capture's relaxation and emission peak are more sensitive to that."}, "notes": ["Charges from +2 to 0 were calculated, in a supercell of 96 atoms whose images lie 10.3 Å apart. There, at one mean-value k-point, away from Γ, VASP relaxed eight defect structures with PBEsol, and then, with r²SCAN, the best at each charge that the defect held. A relaxation stops, often at its first step in the second functional, once it is predicted to gain under 4 meV more in the first or 8 meV in the second, and that gain is counted. One that runs out of steps may have up to 50 meV left. The size correction (after Kumagai and Oba) uses a static permittivity of 9.0 to 12.8 by axis.", "Only its likeliest places were calculated, so a lower one may have been missed. Only the nearest neighbours are listed, so longer bonds may be left out. HSE06 often makes so wide a gap too narrow, by a few tenths of an eV or, in the widest, by over 2 eV, so levels may lie further from one edge or both than is given, and one just inside the true gap may be missed. The edges' error also passes into the formation energies of charged states, and of those with a shallow or localised carrier.", "The remaining notes are on the crystal's structure and ground state.", "The gap in r²SCAN is typically 20 to 30% too narrow, by our tests."], "caution": "Some of these results are doubtful; see the notes after them.", "structure": {"cell": {"a": 12.823, "b": 5.151, "c": 4.902}, "sites": [["Ba", "2a", 0, 0.1774, 0], ["Al", "4b", 0.1188, 0.6794, 0.4802], ["Al", "4b", 0.2495, 0.1781, 0.4708], ["O", "2a", 0, 0.7966, 0.3668], ["O", "4b", 0.1324, 0.735, 0.8288], ["O", "4b", 0.1365, 0.3515, 0.4076], ["O", "4b", 0.2232, 0.8641, 0.3259]], "relaxed_in": "r²SCAN", "starting_structure": "a calculated one from the Alexandria database"}, "values": {"host_band_gap_eV": 6.06, "stable_charges": [2, 1, 0], "further_charges_may_be_stable": true, "transition_levels": [{"charges": "+2/+1", "above_valence_band_eV": 5.24, "below_conduction_band_eV": 0.82}, {"charges": "+1/0", "above_valence_band_eV": null, "below_conduction_band_eV": null}], "formation_energy_with_fermi_level_at_valence_band_top_eV": {"+2": -5.04, "+1": 0.2, "0": null}, "formation_energy_with_fermi_level_in_mid_gap_eV": 1.02, "growth_for_these_energies": {"favours_the_defect": "most", "chemical_potentials_from_elements_at_0_K_eV": {"Ba": -1.2}, "in_equilibrium_with": ["the phases into which the crystal would decompose, in its place", "solid Ba₂Al₆O₁₁ (structure by analogy)", "solid Ba₇Al₆₄O₁₀₃ from the Materials Project", "solid BaAl₄ from the Materials Project"]}, "opposite_growth": {"chemical_potentials_from_elements_at_0_K_eV": {"Ba": -5.6}, "in_equilibrium_with": ["the phases into which the crystal would decompose, in its place", "O₂ gas at 1000 K and 1 bar", "solid Ba₂Al₆O₁₁ (structure by analogy)", "solid Ba₇Al₆₄O₁₀₃ from the Materials Project"], "adds_to_formation_energy_eV": 4.4}, "unpaired_electrons": {"+2": 0, "+1": 1}, "capture_of_a_carrier": {"charge_before": 1, "captures": "hole", "zero_phonon_line_eV": 5.23, "relaxation_energy_eV": null, "mean_phonon_energy_meV": null, "huang_rhys_factor": null, "classical_barrier_to_nonradiative_capture_eV": null, "emission_peak_if_radiative_eV": null, "emission_width_at_300_K_eV": null}}, "ground_state": {"method": "r²SCAN", "program": "our DFT code", "energy_above_hull_meV_per_atom": 38, "magnetic_order": "none"}, "notes_on_the_results": {"notes": ["Aligned by the mean electrostatic potential, HSE06's valence-band top lies 0.82 eV below r²SCAN's, and its conduction-band bottom 0.17 eV above r²SCAN's, whose gap is 5.07 eV with the supercell's settings. Unless it is said below, a deep level stays put while those edges move, so its depth changes by that edge's shift.", "The formation energies and levels are from single points in our DFT code with r²SCAN, at the same k-point, on the structures that VASP relaxed: the perfect cell's and the defect's at charges of +2, +1 and 0. The elements' energies are our DFT code's too, as the chemical potentials are. The structures, the spins, the orbitals that decide which states count, the band masses and the relaxation that follows a capture are VASP's. So are r²SCAN's own gap and band edges above, and the energy by which the perfect crystal traps a carrier, which therefore compares only roughly with the energies here.", "The level (+1/0) isn't given: a further electron may well be held like the one before it, but this method can't show how deeply. It isn't known whether the defect can turn negative.", "At a charge of +2, it has 5 O at 2.47 to 2.95 Å, and one Ba atom has moved 1.5 Å away from it. At a charge of +1, with one unpaired electron and 92% of the atoms' spin on three Ba, it has 4 O at 2.49 to 2.88 Å, and one Ba atom has moved 1.5 Å away from it.", "These energies put the crystal 38 meV per atom above its competing phases of other formulas, so it is taken as level with them, which narrows the chemical potentials' range or fixes them. From its element at 0 K, whatever else that would form, it costs 1.20 eV less.", "At a charge of +1 the defect can capture a hole from the valence-band top, which frees 5.23 eV. The energy that the atoms then give to phonons is too sensitive to the small forces that were left on the initial structure, so it isn't given, and nor is what follows from it. Any error in HSE06's gap passes into these energies. The hole is taken from its band's edge, though by this method it first traps itself in this crystal, by 1.15 eV, which would lower the zero-phonon line by as much.", "These further numbers aren't settled. By r²SCAN's own states, at +2, +1 and 0, (+1/0) lies 0.29 eV inside the conduction band.", "These numbers aren't settled, and are only for information. With the Fermi level at the valence-band top, the formation energy came out at 6.21 eV or less at a charge of 0. A bound isn't a run's energy, but that of the next charge with a weakly bound carrier added.", "O₂ is taken as no richer than at 1000 K and 1 bar, and all else is at 0 K. With the Fermi level less than 2.52 eV above the valence-band top its energy is below zero, so it would form until it had pushed the Fermi level back.", "The remaining notes are on the crystal's structure and ground state.", "Another structure of this formula, one built by analogy with a form of SrAl₄O₇, in space group C2/c, lies 21 meV per atom below the crystal."]}, "run_times": {"this_property": ["Our DFT code, r²SCAN single point (24 atoms, 32 k-points): 23 s on 4 vCPUs (AMD EPYC).", "Our DFT code, HSE06 single point (24 atoms, 18 k-points): 61 s on 16 vCPUs (AMD EPYC).", "Our DFT code, r²SCAN single point with band energies (24 atoms, 64 k-points, bands at 4 k-points): 34 s on 4 vCPUs (AMD EPYC).", "Our DFT code, r²SCAN DFPT Γ-point phonons, permittivity and Born charges with their ground state (24 atoms, 32 k-points, further k-points of its own for the field's response): 64 s on 16 vCPUs (AMD EPYC).", "pydefect, finite-size charge corrections, 9 runs: 2 to 5 s each on 4 vCPUs, summing to 25 s.", "Our DFT code, r²SCAN single point, 4 runs (1 k-point): from 37 s (96 atoms) to 2.9 min (97 atoms, spin-polarised, charged cell) on 4 vCPUs (Intel Xeon), summing to 5.5 min.", "Its runs, timed or not, include those on the perfect crystal, and any on an element, but not those behind its hull of competing phases."]}}